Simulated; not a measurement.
{"material": "amorphous As₂₆Se₇₄", "family": "selector and phase-change alloys", "design": {"base": "Se", "second": "As", "second_percent": 26, "third": null, "third_percent": 0, "fourth": null, "fourth_percent": 0}, "nominal_atomic_percent": {"As": 26.0, "Se": 74.0}, "method": "One cell of this glass, which learned potentials quenched from the melt and DFT then relaxed. One cell's values scatter about the glass's. The melts were cooled under a load, which was chosen to bring six trial glasses near their measured densities. So fast a quench leaves more disorder than a real glass has, and the composition may really crystallise or unmix. VASP then calculated the cells in r²SCAN+rVV10 at one k-point, without spin. A cell counts as relaxed if no force is over 0.15 eV/Å. A learned potential proposes how the ions follow a strain or a field, and directions in which it slides are pinned. That can leave one cell's modulus a fifth too high. The moduli are Voigt's averages, an upper bound. Neighbours are counted within 0.4 Å of the sum of their covalent radii but not across four-membered rings, and their means are over the atoms. The mean bond length averages each kind of bond's median. The formation energy is from the elements' crystals and molecules, whose runs had their own cutoff and k-meshes, with no correction. The electrons' responses are plain r²SCAN's. The spectrum is of independent electrons on a finer mesh, with the empty bands raised by HSE06's shift. Tauc's line is fitted where α is 100,000 to 400,000 per cm. The index is at 1550 nm, from that spectrum alone. The index leaves out the defects' absorption, below the Tauc gap or under 0.25 eV in r²SCAN. A nearly gapless cell's index can be a fifth from the others'.", "check_against_measurements": {"summary": "Against measurements on chalcogenide films and glasses, this method's mean error, and its root-mean-square error in a change, were: density 3% low and 4% (32 cases, and 1 with no value); Young's modulus 14% low and 20% (32 cases); index 7% high and 11% (18 cases); dielectric constant κ 4% high and 24% (8 cases, and 2 with no value); Tauc gap 22% low and 29% (27 cases). Over amorphous materials of all sorts, they were 1% high and 2% for 50 bond lengths, and 1% high and 13% for 53 coordination numbers. Between like materials the Tauc gap did no better than predicting no change. There were too few cases to judge dielectric constant κ. No formation energy or thermal conductivity was compared.", "properties": {"density": {"bar": "met", "least_change_taken_as_resolved": "10%"}, "Young's modulus": {"bar": "missed, with an error in a change of 20%, against a bar of 13% and 44% for predicting no change", "least_change_taken_as_resolved": "22%"}, "refractive index": {"bar": "missed, with an error in a change of 11%, against a bar of 3.5% and 22% for predicting no change", "least_change_taken_as_resolved": "13%"}, "mean bond length": {"bar": "missed, with an error in a change of 2.7% among films, against a bar of 2% and 22% for predicting no change", "least_change_taken_as_resolved": "4%"}, "mean coordination number": {"bar": "missed, with an error in a change of 13% (15% among films), against a bar of 10% and 69% for predicting no change", "least_change_taken_as_resolved": "17%"}}, "failed": {"Tauc gap, between like materials": "an error in a change of 29%, against a bar of 9% and 24% for predicting no change"}}, "atoms_in_the_cell": {"As": 26, "Se": 74}, "density_g_per_cm3": 4.349, "youngs_modulus_gpa": 12.724, "mean_coordination": 2.26, "mean_bond_length_angstrom": 2.403, "formation_energy_ev_per_atom": 0.018, "bulk_modulus_gpa": 11.336, "shear_modulus_gpa": 4.846, "failures": [], "structure_from_the_learned_potential": {"cubic_cell_side_angstrom": 14.451, "positions_angstrom": {"As": [[4.216, 5.487, 9.325], [11.233, 11.384, 9.729], [2.866, 3.562, 3.794], [9.715, 14.045, 11.512], [14.006, 13.679, 7.77], [8.626, 3.661, 6.456], [1.458, 6.383, 11.113], [7.493, 1.211, 9.526], [6.56, 7.939, 4.327], [2.152, 1.312, 6.855], [10.197, 10.326, 1.637], [13.428, 12.234, 4.866], [4.382, 5.973, 5.985], [14.37, 1.678, 12.687], [5.192, 2.463, 1.239], [7.278, 5.124, 10.738], [9.741, 10.433, 12.574], [10.093, 1.13, 4.97], [11.736, 13.641, 2.125], [9.931, 7.149, 11.256], [4.371, 11.736, 1.868], [8.826, 2.837, 14.275], [2.035, 3.949, 14.206], [4.209, 14.231, 11.023], [13.516, 4.969, 1.746], [4.307, 6.474, 13.42]], "Se": [[3.455, 5.415, 1.038], [12.012, 10.252, 11.681], [12.023, 4.357, 7.371], [1.458, 4.687, 5.405], [1.744, 11.66, 10.82], [6.576, 6.932, 6.536], [12.363, 0.431, 13.232], [8.172, 2.461, 4.41], [4.625, 13.209, 8.86], [5.36, 11.27, 9.985], [13.015, 10.656, 8.196], [1.085, 11.433, 13.056], [3.456, 1.997, 14.083], [12.812, 7.176, 9.462], [6.628, 3.756, 14.203], [5.009, 3.989, 4.755], [0.529, 3.092, 1.447], [13.477, 6.049, 14.038], [2.397, 7.801, 12.835], [7.63, 5.868, 3.73], [8.589, 6.288, 1.59], [5.747, 6.995, 10.416], [8.617, 9.138, 10.869], [11.45, 4.646, 5.072], [2.307, 3.662, 7.365], [3.321, 10.089, 10.021], [11.797, 1.32, 0.903], [8.402, 0.793, 1.114], [0.439, 0.283, 10.791], [8.078, 13.335, 9.824], [2.465, 7.085, 8.964], [8.356, 10.612, 6.243], [2.381, 13.251, 1.723], [2.58, 1.294, 4.464], [5.351, 8.212, 0.34], [9.518, 1.912, 11.436], [1.429, 10.606, 3.551], [0.936, 8.924, 5.105], [10.426, 10.236, 5.172], [2.977, 4.519, 11.198], [5.937, 1.154, 7.583], [5.165, 9.914, 13.172], [12.637, 10.424, 1.905], [13.671, 7.705, 4.13], [14.22, 1.461, 6.971], [7.642, 12.869, 6.125], [2.103, 13.452, 13.892], [14.202, 9.048, 9.431], [4.166, 7.515, 4.151], [13.449, 3.448, 11.303], [6.129, 0.28, 0.749], [9.973, 4.452, 1.517], [6.535, 3.457, 7.677], [11.932, 13.142, 6.621], [6.999, 11.26, 13.948], [12.0, 2.521, 4.272], [13.869, 5.631, 7.941], [3.051, 9.699, 2.007], [13.668, 14.17, 3.455], [11.811, 13.725, 10.177], [12.694, 12.251, 0.403], [9.9, 1.766, 7.296], [4.537, 12.182, 4.233], [10.08, 8.738, 14.269], [8.37, 5.976, 12.72], [9.941, 8.715, 3.417], [1.011, 12.589, 6.134], [6.585, 13.406, 4.132], [9.135, 5.854, 9.382], [5.77, 1.602, 11.203], [0.688, 6.546, 2.609], [2.506, 1.338, 10.33], [7.135, 10.723, 1.707], [12.101, 4.511, 12.889]]}}, "structure_relaxed_by_dft": {"cubic_cell_side_angstrom": 14.383, "positions_angstrom": {"As": [[4.109, 5.145, 9.54], [11.264, 11.299, 9.564], [2.928, 3.629, 3.887], [9.772, 13.963, 11.226], [13.828, 13.614, 7.707], [8.637, 3.621, 6.438], [1.36, 6.357, 11.265], [7.486, 1.117, 9.349], [6.467, 8.005, 4.421], [2.03, 1.234, 6.815], [10.425, 10.349, 1.516], [13.382, 12.13, 4.742], [4.434, 5.954, 6.214], [14.364, 1.755, 12.631], [5.061, 2.494, 1.448], [7.333, 4.968, 10.746], [9.728, 10.445, 12.421], [9.999, 1.083, 4.748], [11.714, 13.596, 1.956], [9.881, 7.125, 11.262], [4.193, 11.448, 1.855], [8.559, 2.964, 14.178], [1.849, 3.984, 0.033], [4.302, 13.969, 10.903], [13.275, 5.103, 1.923], [4.221, 6.527, 13.433]], "Se": [[3.335, 5.537, 1.147], [11.971, 10.123, 11.531], [11.895, 4.272, 7.253], [1.446, 4.633, 5.51], [1.748, 11.549, 10.492], [6.576, 7.064, 6.65], [12.252, 0.622, 13.048], [8.122, 2.523, 4.345], [4.644, 13.058, 8.664], [5.368, 11.065, 9.673], [13.021, 10.471, 8.067], [1.062, 11.392, 12.724], [3.255, 2.011, 14.317], [12.711, 7.045, 9.483], [6.387, 3.919, 14.35], [5.054, 3.948, 4.986], [0.411, 3.221, 1.813], [13.297, 6.093, 14.094], [2.389, 7.94, 12.804], [7.845, 6.084, 3.986], [8.601, 6.304, 1.7], [5.734, 6.752, 10.254], [8.561, 9.112, 10.776], [11.33, 4.614, 4.931], [2.323, 3.533, 7.409], [3.281, 9.924, 9.742], [11.701, 1.4, 0.838], [8.275, 0.883, 1.117], [0.555, 0.451, 10.689], [8.189, 13.155, 9.56], [2.39, 6.756, 9.038], [8.482, 10.513, 6.228], [2.236, 12.954, 1.607], [2.589, 1.317, 4.446], [5.325, 8.363, 0.367], [9.561, 1.872, 11.053], [1.694, 10.448, 3.962], [1.009, 8.722, 5.402], [10.498, 10.238, 5.047], [2.871, 4.524, 11.615], [5.848, 1.188, 7.456], [4.902, 10.088, 13.216], [12.849, 10.446, 1.559], [13.502, 7.912, 4.329], [14.008, 1.445, 6.848], [7.707, 12.721, 5.969], [2.161, 13.308, 13.71], [14.14, 8.895, 9.398], [4.092, 7.382, 4.308], [13.471, 3.596, 11.307], [6.004, 0.374, 0.781], [9.831, 4.358, 1.471], [6.583, 3.426, 7.758], [11.813, 12.982, 6.519], [6.816, 11.464, 13.541], [11.945, 2.511, 4.117], [13.727, 5.462, 7.997], [2.96, 9.393, 2.136], [13.641, 14.056, 3.319], [11.956, 13.6, 10.05], [12.651, 12.334, 0.11], [9.878, 1.611, 7.105], [4.54, 11.91, 4.212], [9.913, 8.764, 14.147], [8.267, 6.017, 12.716], [9.972, 8.738, 3.261], [0.977, 12.578, 6.035], [6.676, 12.966, 3.86], [9.209, 5.712, 9.412], [5.898, 1.381, 11.186], [0.468, 6.761, 2.692], [2.759, 1.361, 10.456], [7.287, 11.314, 1.377], [12.007, 4.532, 12.874]]}}, "run_times": ["melt and quench on a learned NEP in LAMMPS, and an anneal on PET-MAD-S 1.6, 6 runs (100 atoms): 706 to 1,619 s each on 4 vCPUs (AMD EPYC, Intel Xeon).", "r²SCAN+rVV10 relaxation in VASP, 6 runs (100 atoms): 353 to 1,552 s each on 16 vCPUs (AMD EPYC, Intel Xeon).", "r²SCAN response to a field in VASP, with no result: 131 s on 16 vCPUs (AMD EPYC).", "r²SCAN+rVV10 elastic constants in VASP, 6 runs (100 atoms): 645 to 2,180 s each on 16 vCPUs (AMD EPYC, Intel Xeon).", "HSE06 levels in VASP, 4 runs (100 atoms): 149 to 253 s each on 16 vCPUs (AMD EPYC).", "r²SCAN optical spectrum in VASP, 4 runs (100 atoms): 424 to 625 s each on 16 vCPUs (AMD EPYC, Intel Xeon).", "r²SCAN response to a field in VASP, 3 runs (100 atoms): 1,269 to 2,704 s each on 16 vCPUs (AMD EPYC, Intel Xeon).", "r²SCAN+rVV10 force constants in VASP, 3 runs (100 atoms): 632 to 756 s each on 16 vCPUs (AMD EPYC)."]}